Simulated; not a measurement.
{"formula": "Y11Co4Al9", "space_group": "Cmmm", "property": "relaxed structure and formation energy", "method": {"name": "r²SCAN", "program": "dft", "known_error": "On magnetic metals in our tests, it missed measured formation enthalpies by 0.08 eV per atom and volumes by 2% on average. Its competing phases and elements may have used any of our builds. Put on one zero, their energies agreed within 0.13 meV per atom in nine of ten, but about one magnetic run in fifty ended in another state."}, "notes": ["A learned potential took the relaxation's first steps, and DFT finished it. No distortion of lower symmetry was looked for, except any that an order of spins or orbitals brings, so the crystal may be unstable against one.", "The hull is built from a list of measured and predicted phases of these elements, in the same method. Most of those were relaxed by a learned potential and then loosely by DFT, which in a few left the potential's cell as it was.", "In our tests the cohesive energies of 22 transition metals missed by 0.4 eV per atom on average, and a compound carries its elements' errors in proportion.", "The states at the Fermi level are averaged over about 0.1 eV.", "A label such as Y1 counts that element's sites, in the structure's order.", "The formation energy is relative to hcp Y (ferromagnetic in r²SCAN, unlike the real metal; the moments lower that metal by about 40 meV per Y atom), ferromagnetic fcc Co (lower in r²SCAN than its usual form) and fcc Al.", "Our list of phases has no other structure of this formula, so none was compared.", "r²SCAN puts the magnetic metals Cr, Fe and Co too low in energy beside many of their compounds, so one that has been made can seem unstable, most of all where that element is among its competing phases. In our tests, the formation energies of CoSb, Co₂P, Zr₂Co, HfCo₂, FeGe, FeSi and Cr₃Si lay about 0.1 to 0.2 eV per atom above measured ones, but those of Pt's alloys with Cr or Fe (CrPt₃, FePt, FePt₃ and Fe₃Pt) lay about as far below.", "r²SCAN can give a metal moments that are too large, or that the real one lacks, and can choose the wrong order."], "caution": "Some of these results are doubtful; see the notes after them.", "values": {"formation_energy_eV_per_atom": -0.378, "energy_above_hull_meV_per_atom": 23, "cohesive_energy_eV_per_atom": 4.4, "band_gap_eV": 0.0, "states_at_fermi_level_per_eV_per_atom": 0.5, "unenhanced_sommerfeld_coefficient_mJ_per_K2_per_mol_of_atoms": 1.19, "density_g_per_cm3": 4.65, "volume_Å3_per_atom": 21.66, "magnetic_order": "antiferromagnetic", "kind_of_order_is_decided_in_this_method": false, "net_moment_μB_per_formula_unit": 0.0, "dimensions_of_bonding": 3, "is_polar": false, "nearest_neighbours_Å": {"Y–Co": 2.7, "Co–Al": 2.75, "Y–Al": 3.06}, "neighbours": {"Y1": "8 Al at 3.12 Å and 4 Y (2 at 3.46 and 2 at 3.55 Å) [cuboctahedron]", "Y2": "4 Co at 2.81 Å, 6 Al (4 at 3.16 and 2 at 3.19 Å) and 2 Y at 3.55 Å", "Y3": "8 Al (4 at 3.15 and 4 at 3.44 Å) and 5 Y (2 at 3.38, 1 at 3.46 and 2 at 3.55 Å)", "Y4": "4 Co at 2.86 Å, 6 Al (2 at 3.15 and 4 at 3.16 Å) and 2 Y at 3.55 Å", "Y5": "2 Co at 2.70 Å (82° apart), 6 Al (2 at 3.06, 2 at 3.10 and 2 at 3.38 Å) and 4 Y (1 at 3.31, 1 at 3.38 and 2 at 3.55 Å)", "Co": "6 Y (2 at 2.70, 2 at 2.81 and 2 at 2.86 Å) and 3 Al (1 at 2.75, 1 at 2.80 and 1 at 3.06 Å)", "Al1": "4 Co at 3.06 Å and 8 Y (4 at 3.15 and 4 at 3.19 Å)", "Al2 and Al3": "1 Al at 2.78 to 2.85 Å, 1 Co at 2.75 to 2.80 Å and 8 Y at 3.06 to 3.44 Å"}, "shortest_distances_of_other_pairs_Å": {"Co–Co": 3.55}, "lowest_mixture_of_other_formulas": [{"formula": "Y3Al2", "space_group": "I4/mcm", "share_of_atoms": 0.375, "formation_energy_eV_per_atom": -0.4, "structure_is_by_analogy": true}, {"formula": "Y8CoAl3", "space_group": "P6_3mc", "share_of_atoms": 0.35, "formation_energy_eV_per_atom": -0.295, "structure_is_by_analogy": true}, {"formula": "CoAl", "space_group": "Pm-3m", "share_of_atoms": 0.275, "formation_energy_eV_per_atom": -0.537, "structure_is_from": "the Materials Project"}], "energy_above_that_mixture_meV_per_atom": 23}, "structure": {"cell": {"a": 13.981, "b": 20.946, "c": 3.55}, "sites": [["Y", "2a", 0, 0, 0], ["Y", "4g", 0.3101, 0, 0], ["Y", "4i", 0, 0.165, 0], ["Y", "4i", 0, 0.3756, 0], ["Y", "8p", 0.2419, 0.1712, 0], ["Co", "8q", 0.1568, 0.3983, 0.5], ["Al", "2c", 0.5, 0, 0.5], ["Al", "8q", 0.0995, 0.2701, 0.5], ["Al", "8q", 0.1531, 0.068, 0.5]], "relaxed_in": "r²SCAN", "before_relaxation": {"source": "a calculated one from the Alexandria database", "space_group": "Cmmm", "cell": {"a": 13.917, "b": 20.813, "c": 3.588}, "sites": [["Y", "2a", 0, 0, 0], ["Y", "4g", 0.3117, 0, 0], ["Y", "4i", 0, 0.166, 0], ["Y", "4i", 0, 0.3755, 0], ["Y", "8p", 0.2439, 0.1701, 0], ["Co", "8q", 0.1552, 0.3981, 0.5], ["Al", "2c", 0.5, 0, 0.5], ["Al", "8q", 0.1007, 0.2697, 0.5], ["Al", "8q", 0.1529, 0.0682, 0.5]]}}, "notes_on_the_results": {"notes": ["The relaxed crystal is itself among the listed phases, one from Alexandria.", "The magnetic order is undecided, since the lowest states are too close to rank with confidence."]}, "run_times": {"relaxation_and_ground_state": ["The learned potential PET-OMat, first guess at the structure, which DFT may not use (24 atoms): 9 s on 4 vCPUs (AMD EPYC).", "r²SCAN single point (24 atoms, 20 k-points, spin-polarised): 27 s on 4 vCPUs (AMD EPYC).", "r²SCAN single point, 24 runs: from 10 s (24 atoms, 108 k-points, light settings) to 1.7 min (48 atoms, 48 k-points, spin-polarised, light settings) on 16 vCPUs (AMD EPYC), summing to 17 min.", "r²SCAN relaxation, 3 runs (24 atoms, 99 k-points, spin-polarised, 5 steps): 44 to 88 s each on 16 vCPUs (AMD EPYC), summing to 3.1 min.", "r²SCAN single point with band energies (24 atoms, 168 k-points, bands at 104 k-points, spin-polarised): 2.2 min on 16 vCPUs (AMD EPYC).", "Together these used 6.1 vCPU-hours."]}}